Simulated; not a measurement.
{"step": "SiBrI2* → SiI2* + Br*", "face": "HfSi(210)", "about": "Part of a network of reactions for the thermal atomic layer deposition of HfSi on itself. The slab was cut from the crystal at rev-vdW-DF2's lattice (a = 6.878, b = 3.778, c = 5.234 Å), and is 6.0 Å thick, with its lowest 42% of atoms held and Si outermost. In rev-vdW-DF2 it had the lowest surface energy of 39 endings of 9 low-index faces that aren't polar, each in its smallest cell, at chemical potentials midway between those of the film's equilibria with its two neighbouring solids. In rev-vdW-DF2's tests of this slab with Cl, CO and an adatom, a finer k-mesh than the energies' moved an energy of adsorption by up to 0.004 eV (0.2%), a wider cell (where the site was the same) by 0.009 eV (0.5%), and more held layers by 0.07 eV (4.1%), where the percentages are of those energies' mean size.", "method": "Plane-wave PAW DFT in our DFT code. rev-vdW-DF2 made the structures and vibrations, from starts that learned potentials proposed, and r²SCAN+rVV10, optB88-vdW and RPBE are single points on those structures. optB88-vdW is close kin to rev-vdW-DF2, so their agreement shows little, and RPBE has no dispersion, so it binds large fragments too weakly. A star marks what is adsorbed. Each fragment is alone in its cell on a clean face, where a film that grows is crowded and rough. Energies are electronic, with no zero-point energy unless they say so. The slab is Hf24Si24, with its lowest 20 atoms held, in a cell of 1.07 nm² by 22.5 Å, with a dipole correction. Its k-mesh is 2×2 shifted for structures and 3×3 for energies, which are extrapolated from a Gaussian smearing of 0.2 eV. Each energy had a search for lower electronic states. rev-vdW-DF2's also tested for a magnet, and the other methods have spin only where it found one. Wavenumbers are with the slab held still, so by the reduced mass the stretch of a bond to one of its atoms is too low, by up to about half where that atom is much the lighter. Reactants and products are each at their lowest found, and apart, from runs that aren't among those timed here. Atoms count as bonded within 1.22 times the sum of their covalent radii plus 0.1 Å, and hollows of different stacking aren't told apart.", "search": "The learned potential PET-MAD began 18 scans and 40 guesses with the bonds half made, and refined the lowest, which it also tried at 24 other places. Another learned potential climbed from 32 copies of the lowest tops. DFT tried 3 of the lowest paths, and a lower one may exist. Moves between sites and conformers are taken to be faster than the step. One calculator jumped between all these structures, which is the likely cause of any warning on its trajectory's energy.", "known_errors": ["Against 15 barriers of small molecules on Ru, Rh, Ir and NiAl, derived from measurements (three are those of functionals that match molecular beams, one of them RPBE), the mean absolute error was 0.41 eV (46% of the mean size) in rev-vdW-DF2, 0.50 (55%) in r²SCAN+rVV10, 0.35 (39%) in optB88-vdW and 0.16 (18%) in RPBE. On average rev-vdW-DF2 put the 7 from the gas 0.56 eV (77%) too low, the 5 splittings on the surface 0.29 eV (31%) too low and the 3 recombinations 0.28 eV (22%) too high. In rev-vdW-DF2, 29 differences between them of over 0.2 eV (0.87 on average) were 58% off, and 86% had the right sign. So rev-vdW-DF2 missed our pass mark (0.2 eV and 25%, with differences under 50% off and 85% right in sign). RPBE met it. Trends between faces are barely tested. No measured case had a halogen, a precursor or a large ligand, or was on Mo or a silicide.", "A random 162 steps were searched again on PET-MAD alone, about three times as hard and from another seed. In rev-vdW-DF2 its top was over 0.1 eV lower (about 14% of a typical barrier) in 24, and that much higher in 11. Only 10 of the lower ones were converged saddles that lead to the products, and those were at most 0.5 eV lower.", "As a test of the program alone, VASP made r²SCAN+rVV10 single points on the same structures for 1099 steps of smaller fragments without spin. Its barriers differed from our DFT code's by a mean 0.004 eV (0.6% of their mean size), and by at most 0.03."], "outcome": "The top is a saddle that was converged on DFT's forces, with a negative curvature along its mode. DFT relaxations from its two sides gave the structures before and after it. Those could stop at 0.05 eV/Å, so either may be a shelf and no true minimum. The saddle's mode hardly changes the reacting Br–Si distance, so it's mainly another motion, such as a turn, a slide or an approach to the slab.", "top_above_the_reactants_eV": {"rev-vdW-DF2": 0.05, "r²SCAN+rVV10": 0.08, "optB88-vdW": 0.04, "RPBE": 0.08, "range": "0.04 eV, of values near zero (0.04 eV without RPBE)"}, "reaction_energy_eV": {"rev-vdW-DF2": -0.46, "r²SCAN+rVV10": -0.49, "optB88-vdW": -0.48, "RPBE": -0.47, "range": "0.03 eV, 6% of their mean size (0.03 eV without RPBE)", "signs": "agree"}, "rates": {"about": "By transition-state theory, at kT/h over the highest in free energy of the top and the two sides, with no tunnelling, diffusion or count of equivalent paths. Where two fragments meet, a constant is per site, and is to be multiplied by both coverages. The adsorbate's atoms vibrate harmonically on a rigid slab, with imaginary modes and those under 50 cm⁻¹ raised to that, which understates the entropy of what is loosely bound.", "°C": [200, 300, 400], "forward": {"rev-vdW-DF2_zero_point_change_to_the_top_eV": -0.01, "rev-vdW-DF2_prefactor_over_the_top_at_300_°C_per_s": "2.6e+12", "log10_rate_constant_per_s": {"rev-vdW-DF2": [12.0, 12.1, 12.1], "r²SCAN+rVV10": [11.6, 11.8, 11.9], "optB88-vdW": [12.1, 12.1, 12.2], "RPBE": [11.6, 11.8, 11.9], "range": [0.5, 0.3, 0.3], "range_without_RPBE": [0.5, 0.3, 0.3]}}, "backward": {"rev-vdW-DF2_zero_point_change_to_the_top_eV": 0.0, "rev-vdW-DF2_prefactor_over_the_top_at_300_°C_per_s": "1.2e+12", "log10_rate_constant_per_s": {"rev-vdW-DF2": [6.7, 7.7, 8.3], "r²SCAN+rVV10": [6.0, 7.0, 7.8], "optB88-vdW": [6.6, 7.6, 8.2], "RPBE": [6.2, 7.2, 7.9], "range": [0.7, 0.7, 0.5], "range_without_RPBE": [0.7, 0.7, 0.5]}}}, "in_rev-vdW-DF2": {"apart": {"SiBrI2*": "Si to 1 Hf; I to 1 Hf (×2)", "Br*": "Br to 1 Hf", "SiI2*": "I to 1 Hf (×2); Si to 2 Hf and 1 Si"}, "along_the_path": {"before": {"eV_against_the_top_on_the_structures_mesh": -0.05, "parting_Br1–Si2_Å": 2.29, "bonded": "Si to 1 Hf; I to 1 Hf (×2)"}, "top": {"eV_against_the_top_on_the_structures_mesh": 0.0, "parting_Br1–Si2_Å": 2.35, "bonded": "Si to 1 Hf; I to 1 Hf (×2)"}, "after": {"eV_against_the_top_on_the_structures_mesh": -0.45, "parting_Br1–Si2_Å": 3.3, "bonded": "Br to 1 Hf; Si to 2 Hf and 1 Si; I to 1 Hf (×2)"}}, "at_the_top": {"bonds_to_the_slab_Å": {"Si2–Hf(s)": [2.6], "I3–Hf(s)": [2.99], "I4–Hf(s)": [2.96]}, "own_bonds_Å": {"Br1–Si2": 2.35, "Si2–I3": 2.7, "Si2–I4": 2.84}, "bader_charge_e": -0.8, "bader_charges_e": {"Br1": -0.61, "Si2": 0.68, "I3": -0.42, "I4": -0.44}, "work_function_eV": {"clean": 4.4, "with_it": 4.8}, "d_band_centre_of_the_bonded_atoms_when_clean_eV": 1.4, "largest_move_of_a_slab_atom_Å": 0.19, "wavenumbers_cm-1": "29i 31 36 45 57 69 82 91 107 163 250 338", "structure_Å": "Br1 0.00 0.00 2.93; Si2 -1.63 -1.14 1.67; I3 -3.95 -0.18 2.65; I4 -2.15 -3.76 2.62; Hf(s) -1.33 -1.24 -0.91; Hf(s) -4.35 0.16 -0.29; Hf(s) -1.99 -4.47 -0.25"}}, "notes": ["Past the top further bonds part, to give SiI* + Br* + I*, so the path doesn't end at the equation's products, and any backward rate follows only from detailed balance."], "run_times": ["a search for a fragment's poses with the learned potential PET-MAD (52 atoms): 254 s on 16 vCPUs (AMD EPYC).", "a search for a step's saddles with the learned potential PET-MAD (52 atoms): 873 s on 16 vCPUs (AMD EPYC).", "rev-vdW-DF2 search for a saddle and its ends in our DFT code, with the learned potential PET-MAD choosing the steps, 2 runs (52 atoms): 372 to 1,366 s each on 16 vCPUs (AMD EPYC, Intel Xeon).", "rev-vdW-DF2 relaxation of a slab in our DFT code (48 atoms): 69 s on 16 vCPUs (Intel Xeon).", "rev-vdW-DF2 single point on a slab in our DFT code, with a search for lower electronic states, 3 runs (48 to 52 atoms): 25 to 390 s each on 16 vCPUs (Intel Xeon).", "r²SCAN+rVV10 single point on a slab in our DFT code, with a search for lower electronic states, 2 runs (48 to 52 atoms): 90 to 119 s each on 16 vCPUs (AMD EPYC, Intel Xeon).", "optB88-vdW single point on a slab in our DFT code, with a search for lower electronic states, 2 runs (48 to 52 atoms): 50 to 130 s each on 16 vCPUs (AMD EPYC, Intel Xeon).", "RPBE single point on a slab in our DFT code, with a search for lower electronic states, 2 runs (48 to 52 atoms): 24 to 54 s each on 16 vCPUs (AMD EPYC, Intel Xeon).", "searches for saddles and their ends with a learned potential, and not DFT (52 atoms): 16 s on one shared H100.", "rev-vdW-DF2 force constants of an adsorbate by finite differences in our DFT code (52 atoms): 252 s on 16 vCPUs (Intel Xeon)."]}